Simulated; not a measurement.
{"formula": "CaAlSiO4F", "space_group": "C2/c", "property": "electronic permittivity and Born charges", "method": {"name": "HSE06 perturbation theory, with the ions held, on the structure from r²SCAN", "program": "dft", "known_error": "In our tests of HSE06 on 19 crystals without moments, the electronic permittivity was typically 2% from the measured one, and at worst 35% too low."}, "notes": ["The indices and the reflectance, at normal incidence, hold well below the gap and above the vibrations, and the polarisability is by Clausius and Mossotti's relation. A single permittivity is a mean over directions, and the single index and the reflectance follow from the mean electronic permittivity. The principal indices are listed lowest first, and the birefringence is their spread.", "Tensors have x along a and y in the plane of a and b, and a Born tensor is that of the atom at its site's listed position, with a row for each direction of the field. An element's sites are numbered in the structure's order.", "The structure's stability wasn't tested in HSE06.", "The remaining notes are on the crystal's structure and ground state.", "The gap in r²SCAN is typically 20 to 30% too narrow, by our tests."], "structure": {"cell": {"a": 6.445, "b": 8.502, "c": 6.922, "beta": 114.81}, "sites": [["Ca", "4e", 0, 0.3357, 0.25], ["Al", "4a", 0, 0, 0], ["Si", "4e", 0, 0.6855, 0.25], ["O", "8f", 0.0981, 0.2054, 0.6113], ["O", "8f", 0.1959, 0.4345, 0.9076], ["F", "4e", 0, 0.0677, 0.25]], "relaxed_in": "r²SCAN", "starting_structure": "a measured one from the Crystallography Open Database"}, "values": {"electronic_permittivity": 2.71, "refractive_index": 1.65, "principal_refractive_indices": [1.627, 1.648, 1.663], "birefringence": 0.037, "reflectance_below_the_gap": 0.06, "electronic_polarisability_Å3_per_formula_unit": 7.46, "electronic_permittivity_tensor": [[2.69, 0, 0.03], [0, 2.77, 0], [0.03, 0, 2.68]], "born_charges_e": [{"site": "Ca", "mean": 2.39, "tensor": [[2.4, 0, 0.11], [0, 2.51, 0], [0.05, 0, 2.26]]}, {"site": "Al", "mean": 3.12, "tensor": [[3.14, 0.25, 0.07], [0.18, 3.23, -0.05], [0.28, -0.11, 3.01]]}, {"site": "Si", "mean": 3.06, "tensor": [[2.96, 0, 0.04], [0, 3.22, 0], [-0.03, 0, 3.01]]}, {"site": "O1", "mean": -1.85, "tensor": [[-1.86, 0.3, 0.15], [0.29, -1.94, -0.31], [0.15, -0.33, -1.74]]}, {"site": "O2", "mean": -1.82, "tensor": [[-1.89, -0.31, -0.44], [-0.28, -1.93, -0.17], [-0.45, -0.18, -1.65]]}, {"site": "F", "mean": -1.24, "tensor": [[-1.02, 0, 0.35], [0, -1.21, 0], [0.3, 0, -1.5]]}]}, "ground_state": {"method": "r²SCAN", "program": "dft", "energy_above_hull_meV_per_atom": 0, "magnetic_order": "none"}, "run_times": {"this_property": ["HSE06 single point (16 atoms, 16 k-points): 19 s on 16 vCPUs (AMD EPYC).", "HSE06 DFPT permittivity and Born charges with their ground state (16 atoms, 16 k-points): 2.4 min on 16 vCPUs (AMD EPYC).", "Together these used 44 vCPU-minutes."]}}